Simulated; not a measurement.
{"formula": "MgPdF6", "space_group": "R-3", "property": "refractive index and optical absorption", "method": {"name": "r²SCAN by independent particles, moved to HSE06's gap, without excitons, local fields, phonons or spin–orbit coupling", "program": "dft", "known_error": "In our tests on 54 crystals with direct gaps over 1.2 eV, it missed the refractive index measured below the gap by 3% on average, while Abbe numbers were about a quarter too high, and absorption near the edge was often only half the measured."}, "notes": ["If this gap lies between the filled and the empty d levels of Pd, excitations within that shell can absorb light far below it.", "The onsets share the error of HSE06's gap. We have no test on such crystals, and in our tests on nine compounds of Pd, Pt or Ir without moments, none an oxide, fluoride or chloride, HSE06 missed the measured gap by 0.3 eV on average, either way.", "Coordinates of k are in the reciprocal axes of the conventional cell.", "The remaining notes are on the crystal's structure and ground state.", "In our tests on compounds of Rh, Ir, Pd, Pt or Au with oxygen or a halogen, the gap in r²SCAN was typically 30 to 50% narrower than HSE06's, which may itself be too wide."], "structure": {"cell": {"a": 4.954, "c": 13.546}, "sites": [["Mg", "3a", 0, 0, 0], ["Pd", "3b", 0, 0, 0.5], ["F", "18f", 0.009, 0.3635, 0.2488]], "relaxed_in": "r²SCAN", "starting_structure": "a measured one from the Crystallography Open Database"}, "values": {"refractive_index_at_long_wavelengths": 1.71, "electronic_permittivity": 2.92, "refractive_index_at_589_nm": 1.75, "refractive_index_at_589_nm_by_polarisation": {"across c": 1.74, "along c": 1.76}, "birefringence_at_long_wavelengths": 0.018, "birefringence_at_589_nm": 0.021, "abbe_number": 26, "onset_of_direct_absorption_at_1_per_μm_eV": 4.31, "onset_above_band_gap_eV": 0.09, "onset_of_direct_absorption_at_10_per_μm_eV": 4.52, "direct_absorption_at_589_nm_per_μm": 0, "efficiency_of_an_ideal_solar_cell_0.5_μm_thick_by_direct_absorption_percent": 0.0}, "ground_state": {"method": "r²SCAN", "program": "dft", "energy_above_hull_meV_per_atom": 0, "magnetic_order": "none"}, "notes_on_the_results": {"notes": ["Every transition is moved up by 1.77 eV, which makes the least direct gap 4.22 eV, as in HSE06. That is also its band gap.", "The transition across r²SCAN's least direct gap, at the zone-boundary point k = (0, 0.5, 1), is forbidden or nearly so: its Kane energy 2|p|²/m is under 0.01 eV. No transition at that point up to 3.0 eV higher has a mean Kane energy of 1 eV.", "The polarisations' onsets lie close together: their spread, from where one reaches 1 per μm to where all do, is 0.06 eV.", "Up to 11 eV, the mean ε₂, smoothed, has peaks of 1.5 at 4.7 eV, 4.4 at 6.3 eV and 11 at 7.9 eV."]}, "run_times": {"this_property": ["HSE06 single point with band energies (8 atoms, 100 k-points, bands at 1 k-point): 12 s on 16 vCPUs (AMD EPYC).", "r²SCAN single point with independent-particle optics, 2 runs (8 atoms, 200 k-points): 7 s (1 k-point for the optics, 17 empty bands) and 11 min (28 empty bands) on 4 vCPUs.", "Together these used 48 vCPU-minutes."]}}